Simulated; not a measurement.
{"formula": "BiSc3S6", "space_group": "P2_1/m", "property": "elastic stiffness", "method": {"name": "r²SCAN, from the stresses under strains of about 1% with the atoms relaxed, at 0 K", "program": "dft", "known_error": "In our tests of r²SCAN on semiconductors and insulators without moments, the bulk modulus was typically 6% from the measured one (167 crystals), and the shear modulus 4%, mostly too high (57)."}, "notes": ["The constants are the independent ones, in Voigt's notation, with x along a and y in the plane of a and b.", "The first three moduli are a polycrystal's, as Hill's means of Reuss's and Voigt's bounds, and they give the sound speeds and the Debye temperature. The hydrostatic bulk modulus is a single crystal's, in the limit of zero pressure. The minimum conductivity is Cahill's estimate of what vibrations alone would carry in the same solid fully disordered, at high temperature, and isn't the crystal's.", "An elastically stable crystal can still have unstable vibrations.", "The values leave out spin–orbit coupling.", "The remaining notes are on the crystal's structure and ground state.", "Without spin–orbit coupling, the gap in r²SCAN of a compound of Pb, Bi or Po can be far wider than the real one, as it is in PbTe and Bi₂Te₃.", "With spin–orbit coupling a gap in r²SCAN is usually too narrow, so it needn't be nearer the real one than the gap without."], "values": {"bulk_modulus_GPa": 74.1, "shear_modulus_GPa": 35.7, "young_modulus_GPa": 92.3, "poisson_ratio": 0.29, "elastically_stable": true, "elastic_constants_GPa": {"C11": 120, "C12": 31.7, "C13": 54.4, "C22": 130, "C23": 56.0, "C33": 141, "C44": 48.6, "C55": 40.0, "C66": 18.7, "C15": 0.4, "C25": 0.3, "C35": -8.0, "C46": -1.8}, "density_g_per_cm3": 4.24, "hydrostatic_bulk_modulus_GPa": 73.3, "bulk_modulus_bounds_GPa": [73.3, 75.0], "shear_modulus_bounds_GPa": [33.4, 38.1], "universal_anisotropy_index": 0.73, "bulk_over_shear_modulus": 2.08, "young_moduli_along_x_y_z_GPa": [97.9, 106, 101], "linear_compressibilities_along_x_y_z_per_TPa": [5.67, 5.06, 2.92], "longitudinal_sound_speed_km_per_s": 5.36, "transverse_sound_speed_km_per_s": 2.9, "mean_sound_speed_km_per_s": 3.24, "debye_temperature_K": 350, "minimum_lattice_thermal_conductivity_W_per_m_K": 0.82}, "structure": {"cell": {"a": 10.748, "b": 3.813, "c": 10.882, "beta": 109.63}, "sites": [["Bi", "2e", 0.0355, 0.25, 0.1917], ["Sc", "2e", 0.1607, 0.25, 0.5858], ["Sc", "2e", 0.4416, 0.25, 0.337], ["Sc", "2e", 0.6693, 0.25, 0.9953], ["S", "2e", 0.1223, 0.25, 0.97], ["S", "2e", 0.3911, 0.25, 0.5576], ["S", "2e", 0.4801, 0.25, 0.1144], ["S", "2e", 0.7215, 0.25, 0.7715], ["S", "2e", 0.7976, 0.25, 0.247], ["S", "2e", 0.9197, 0.25, 0.5837]], "relaxed_in": "r²SCAN", "starting_structure": "a calculated one from the Alexandria database"}, "ground_state": {"method": "r²SCAN", "program": "dft", "energy_above_hull_meV_per_atom": 47, "magnetic_order": "none"}, "run_times": {"this_property": ["r²SCAN relaxation in a fixed cell for the elastic constants, 4 runs (20 atoms, 48 k-points): from 49 s (5 steps) to 2.2 min (6 steps) on 4 vCPUs (Intel Xeon), summing to 6.0 min.", "r²SCAN relaxation in a fixed cell for the elastic constants, 2 runs (20 atoms, 48 k-points): 19 s (6 steps) and 20 s (7 steps) on 16 vCPUs (AMD EPYC).", "r²SCAN relaxation in a fixed cell for the elastic constants, 3 runs (20 atoms, 48 k-points): from 3 s (3 steps) to 4 s (7 steps) on one H100 GPU, summing to 11 s.", "Together these used 35 vCPU-minutes and 11 s of an H100."]}}